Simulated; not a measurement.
{"formula": "MgZnSn2As4", "space_group": "I-4", "property": "large polarons", "method": {"name": "r²SCAN+rVV10, by Fröhlich's model and Feynman's solution of it, from the band masses, the Born charges and the vibrations at Γ, with the response to a field in r²SCAN", "program": "dft", "known_error": "In our tests on six simple semiconductors and halides, the electrons' coupling lay within 20% of the value that follows from measurements in five (listed by Devreese, arXiv:cond-mat/0004497) and was half of it in CuCl (whose measured phonon we took from memory), and holes, edges of d or f bands and compounds of Pb, Bi or Po weren't tested."}, "notes": ["Spin–orbit coupling is left out. Where an edge is made of the levels of Sn or As, other than s levels, it can change that carrier's mass severalfold, and the other values change with the mass.", "Masses are in electron masses, at the polar phonons' energy from each band edge, and α is the Fröhlich coupling. The model leaves out short-range forces, which can trap a carrier whatever its α."], "caution": "Some of these results are doubtful; see the notes after them.", "values": {"electron_frohlich_coupling": 0.071, "electron_polaron_binding_meV": 2.2, "electron_polaron_mass_m_e": 0.058, "hole_frohlich_coupling": 0.195, "hole_polaron_binding_meV": 5.9, "hole_polaron_mass_m_e": 0.43, "mean_longitudinal_polar_phonon_meV": 30}, "structure": {"cell": {"a": 5.942, "c": 11.848}, "sites": [["Mg", "2a", 0, 0, 0], ["Zn", "2c", 0, 0.5, 0.25], ["Sn", "2b", 0, 0, 0.5], ["Sn", "2d", 0, 0.5, 0.75], ["As", "8g", 0.2376, 0.2593, 0.1288]], "relaxed_in": "r²SCAN+rVV10", "starting_structure": "a calculated one from the Open Quantum Materials Database"}, "ground_state": {"method": "r²SCAN+rVV10", "program": "dft", "energy_above_hull_meV_per_atom": 8, "magnetic_order": "none"}, "notes_on_the_results": {"notes": ["ε∞ is 11.55 and ε₀ is 13.8, and 1/ε∞ − 1/ε₀, as a mean over directions, is 0.0142. The longitudinal polar modes that screen most lie between 28 and 39 meV.", "Electrons, at Γ: the conductivity mass is 0.057, and α uses ⟨√m⟩² = 0.054. Summed over the polar modes, α is 0.07, and with a mean phonon of 30 meV the length √(ħ/2mω) is 48.0 Å. The polaron is bound by 2.2 meV, and its mass is 0.058.", "Holes, at Γ: the conductivity mass is 0.42, and α uses ⟨√m⟩² = 0.41, over 3 bands. Summed over the polar modes, α is 0.19, and with a mean phonon of 30 meV the length √(ħ/2mω) is 17.4 Å. The polaron is bound by 5.9 meV, and its mass is 0.43. By direction and band, the masses run from about 0.049 to 1.3 or more, so one mass stands for them only roughly.", "Each band within 0.12 eV of an edge is calculated out to 0.4 Å⁻¹ from it, and interpolated smoothly between the calculated directions. The conductivity mass is from the carriers' mean squared speed in those bands, by Boltzmann's weights. Their kT is set to two fifths of the phonons' energy, so that a parabolic band's current would be carried at that energy.", "For the coupling and the range of masses, a band is taken as a parabola in each direction, which understates α and the polaron's mass where it flattens further out. Where it doesn't reach the phonons' energy, the parabola is fitted where it comes nearest to that, and is rough. In the coupling, a split-off band counts by its Boltzmann factor at 300 K, or is left out if it's over 0.04 eV away and flat in some direction. A polaron's mass is the conductivity mass times the factor that Feynman's whole solution gives for the ellipsoid that best fits its band.", "With so narrow a calculated gap, ε∞ and a light band's mass can be far off, and the polarons' values with them.", "The remaining notes are on the crystal's structure and ground state.", "At its size, the gap in r²SCAN+rVV10 is typically 20 to 40% too narrow, by our tests, and can be under half the real one."]}, "run_times": {"this_property": ["r²SCAN+rVV10 finite-difference Γ-point phonons with their ground state (8 atoms, 200 k-points): 2.2 min on 16 vCPUs (AMD EPYC).", "r²SCAN DFPT permittivity and Born charges with their ground state (8 atoms, 200 k-points, further k-points of its own for the field's response): 70 s on 16 vCPUs (AMD EPYC).", "r²SCAN+rVV10 single point with band energies, 2 runs (8 atoms, 128 k-points): 13 s (bands at 49 k-points) and 33 s (bands at 169 k-points) on 4 vCPUs.", "Together these used 57 vCPU-minutes."]}}